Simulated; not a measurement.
{"formula": "La2UO6", "space_group": "Immm", "property": "spin–orbit splittings at the band edges", "method": {"name": "r²SCAN with spin–orbit coupling", "program": "dft", "known_error": "In our tests on 11 semiconductors with no atom heavier than tellurium, r²SCAN's split-off energies were typically 5% under the measured ones (in Carrier and Wei, arXiv:cond-mat/0403409), while its gaps are usually too narrow, and its spin splittings have had only one test against measurement (Sakano et al., arXiv:1205.3005)."}, "notes": ["The bands, and so the gap, were made self-consistent with spin–orbit coupling, with no atom moved.", "The crystal has an inversion, which with time reversal keeps every level twofold, so no band's spins are split.", "Coordinates of k are in the reciprocal axes of the conventional cell.", "The remaining notes are on the crystal's structure and ground state.", "Where empty 5f levels set the gap, that in r²SCAN can be far narrower than a hybrid functional's, and we haven't tested it against measurement.", "With spin–orbit coupling a gap in r²SCAN is usually too narrow, so it needn't be nearer the real one than the gap without."], "values": {"r²SCAN_gap_without_the_coupling_eV": 2.03, "r²SCAN_gap_with_the_coupling_eV": 1.92, "valence_top_at": "near k = (0.33, 0.49, 0.01)", "conduction_bottom_at": "zone-boundary point k = (0.5, 0.5, 0)", "valence_spin_splitting_meV": 0, "valence_spin_splitting_coefficient_α_eV_Å": 0, "conduction_spin_splitting_meV": 0, "conduction_spin_splitting_coefficient_α_eV_Å": 0}, "structure": {"cell": {"a": 3.962, "b": 5.585, "c": 11.501}, "sites": [["La", "4i", 0, 0, 0.3363], ["U", "2a", 0, 0, 0], ["O", "4h", 0, 0.2793, 0.5], ["O", "8l", 0, 0.2321, 0.1486]], "relaxed_in": "r²SCAN", "starting_structure": "a calculated one from the Materials Project"}, "ground_state": {"method": "r²SCAN", "program": "dft", "energy_above_hull_meV_per_atom": 0, "magnetic_order": "none"}, "notes_on_the_results": {"notes": ["Without the coupling, neither edge is a threefold level that lies clear of the other bands, so no split-off energy is given."]}, "run_times": {"this_property": ["r²SCAN+SOC single point with band energies (9 atoms, 64 k-points, with a search for the band edges over many further k-points): 24 s on 16 vCPUs (Intel Xeon)."]}}